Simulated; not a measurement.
{"formula": "Ca3IrC4", "space_group": "C2/m", "property": "Mössbauer parameters", "of": {"nucleus": "193Ir"}, "method": {"name": "r²SCAN", "program": "dft", "known_error": "These runs use's own PAW data, which differ from the ground state's."}, "notes": ["Spin–orbit coupling is left out, which can move the gradients at and beside Ir. In our tests it moved some heavy elements' by next to nothing, and Bi's in Bi₂Se₃ by over half."], "values": {"sites": {"Ir": {"isomer_shift_mm_per_s": 1.31, "quadrupole_splitting_mm_per_s": -9.86, "Vzz_1e21_V_per_m2": -63.7, "asymmetry": 0.14, "Vzz_axis": "towards a neighbouring C"}}}, "structure": {"cell": {"a": 15.424, "b": 3.635, "c": 4.753, "beta": 104.25}, "sites": [["Ca", "2a", 0, 0, 0], ["Ca", "4i", 0.1687, 0, 0.7116], ["Ir", "2d", 0, 0.5, 0.5], ["C", "4i", 0.3383, 0, 0.827], ["C", "4i", 0.3988, 0, 0.6813]], "relaxed_in": "r²SCAN", "starting_structure": "a calculated one from the Alexandria database"}, "ground_state": {"method": "r²SCAN", "program": "dft", "energy_above_hull_meV_per_atom": 32, "magnetic_order": "none"}, "notes_on_the_results": {"notes": ["The parameters are for atoms at rest. Velocities are for the γ ray of 73 keV. The splitting has the sign of eQVzz, for the ground level's tabulated quadrupole moment Q of +751 mb (Stone, IAEA, INDC(NDS)-0833, 2021).", "By Löwdin's projections in the DFT code, Ir's d orbitals hold 8.02 electrons, and dxy + dx²−y² − (dxz + dyz)/2 − dz² is +0.66, with z along the axis of Vzz. These counts move charge from anions to cations, so they compare only between sites with like neighbours, and to about 0.03 electron. A positive imbalance makes Vzz more positive, but uneven p orbitals, which aren't counted, often outweigh it.", "The isomer shift is against Ir metal, from the density at the nucleus by a straight line that is fitted to the measured shifts of 7 sites. So few sites make the known error itself unsure, and five of them are complex ions, which we calculated in salts of our own choice."]}, "run_times": {"this_property": ["r²SCAN single point with electric field gradients (8 atoms, 3,240 k-points): 2.0 min on 4 vCPUs (Intel Xeon).", "r²SCAN single point with electric field gradients on a coarser k-mesh as a check (8 atoms, 1,568 k-points): 97 s on 4 vCPUs (Intel Xeon).", "r²SCAN single point (8 atoms, 825 k-points): 14 s on 16 vCPUs (Intel Xeon).", "Together these used 18 vCPU-minutes."]}}